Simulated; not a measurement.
{"formula": "CdZnSe2", "space_group": "Pmn2_1", "property": "point defect", "of": {"defect": "Pm on Cd's site"}, "method": {"name": "HSE06 supercell at one k-point, with the atoms held where r²SCAN+rVV10 left them after a search in PBEsol, and corrected for its size, with the 4f electrons of Pm held in the core, as many as Pm³⁺ has", "program": "VASP 6.6.1, with our DFT code for the band gap and the permittivities, and pydefect 0.10.1 for the correction", "known_error": "This sort of defect wasn't checked systematically, but donors' levels deeper than 0.1 eV were 0.3 eV from measured ones on average, and anion vacancies' 0.5 eV; any level at which the 4f shell of Pm gains or loses an electron is missing, and so is any charge that needs one."}, "notes": ["Charges from +1 to −1 were calculated, in a supercell of 48 atoms whose images lie 9.9 Å apart. There, at one mean-value k-point, away from Γ, VASP relaxed eleven defect structures with PBEsol, and then, with r²SCAN+rVV10, the best at each charge that the defect held. A relaxation stops, often at its first step in the second functional, once it is predicted to gain under 4 meV more in the first or 8 meV in the second, and that gain is counted. One that runs out of steps may have up to 50 meV left. The size correction (after Kumagai and Oba) uses a static permittivity of 9.4 to 9.8 by axis.", "Only the nearest neighbours are listed, so longer bonds may be left out.", "A shallow level's depth isn't the hybrid's own, since the model takes its mass and permittivity from the study in r²SCAN.", "The remaining notes are on the crystal's structure and ground state.", "The gap in r²SCAN+rVV10 is typically 20 to 30% too narrow, by our tests."], "caution": "Some of these results are doubtful; see the notes after them.", "structure": {"cell": {"a": 4.119, "b": 7.26, "c": 6.751}, "sites": [["Cd", "2a", 0, 0.0935, 0], ["Zn", "2a", 0, 0.4228, 0.4973], ["Se", "2a", 0, 0.1042, 0.6106], ["Se", "2a", 0, 0.4351, 0.1325]], "relaxed_in": "r²SCAN+rVV10", "starting_structure": "a calculated one from the Alexandria database"}, "values": {"host_band_gap_eV": 1.85, "stable_charges": [1, 0], "transition_levels": [{"charges": "+1/0", "above_valence_band_eV": 1.83, "below_conduction_band_eV": 0.02, "kind": "shallow donor"}]}, "ground_state": {"method": "r²SCAN+rVV10", "program": "our DFT code", "energy_above_hull_meV_per_atom": 17, "magnetic_order": "none"}, "notes_on_the_results": {"notes": ["VASP then ran HSE06 on two of the defect's structures and on the perfect cell, with the atoms held. Those are the states that were stable in r²SCAN or might become so, and the hybrid hasn't tested any other charge. The valence-band top is the perfect cell's highest level, moved by r²SCAN's step from its k-point to the true top, and the gap of 1.8 eV is HSE06's by our DFT code.", "As the Fermi level rises through the gap, the defect's charge goes from +1 to 0. (+1/0) is shallow: no deeper state of its electron was found, and a hydrogen-like model with a calculated band mass of 0.12 free-electron masses binds it by roughly 0.019 eV. No negative state was found to be stable in the gap.", "Counting from the valence-band top, the study from r²SCAN+rVV10's energies, in the same gap, has (+1/0) shallow, about 0.019 eV from the conduction-band bottom by a hydrogen-like model.", "At a charge of +1, it has 5 Se at 2.75 to 3.22 Å, where Cd had 4 Se at 2.63 Å, and lies 0.6 Å off the site.", "In HSE06 some of the charge is in a band at a charge of 0, so that state is left out.", "The 4f electrons of Pm are held in the core, so any band edge, level or trapping that they would bring is left out. At a charge of −1 the extra electrons spread widely from each of the search's usual starting structures that settled in PBEsol, whose conduction band lies too low. So four distorted starting structures were relaxed again at a k-point where that band lies 0.90 eV higher. The lowest structure that kept those electrons localised was relaxed in r²SCAN+rVV10 at the usual k-point, and kept them there too.", "These further numbers aren't settled. A state at a charge of 0 isn't counted, since some of the charge is in a band. If it is counted, then by HSE06's own states, at +1 and 0, (+1/0) lies 0.81 eV inside the conduction band. The energy of so spread an electron depends on the cell. At its one k-point, the perfect crystal's lowest empty level lies 1.12 eV above the conduction-band bottom, and the electron gains up to 0.11 eV by exchange with itself.", "The remaining notes are on the crystal's structure and ground state.", "Another structure of this formula, one built by analogy in space group I-42d, lies 13 meV per atom below the crystal."]}, "run_times": {"this_property": ["Our DFT code, r²SCAN single point, 2 runs (8 atoms): 6 s (54 k-points) and 13 s (180 k-points) on 4 vCPUs (AMD EPYC).", "Our DFT code, r²SCAN single point with band energies, 3 runs (8 atoms): from 7 s (54 k-points, bands at 4 k-points) to 16 s (108 k-points, bands at 4 k-points) on 4 vCPUs (AMD EPYC), summing to 36 s.", "Our DFT code, HSE06 single point (8 atoms, 108 k-points): 83 s on 16 vCPUs (AMD EPYC).", "Our DFT code, r²SCAN DFPT Γ-point phonons, permittivity and Born charges with their ground state (8 atoms, 128 k-points, further k-points of its own for the field's response): 2.5 min on 16 vCPUs (AMD EPYC).", "pydefect, finite-size charge corrections, 12 runs: 2 s each on 4 vCPUs (AMD EPYC), summing to 24 s.", "Its runs, timed or not, include those on the perfect crystal, and the semilocal search for the defect's structures."]}}